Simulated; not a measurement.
{"series": "The resistance of the Σ59 (553)[1-10] symmetric tilt boundary in cubic conductors", "what_changes": "the conductor, and with it any crystal structure and the boundary's lowest form, such as which element lies on its plane", "about": "These values are gathered from the members' own records, and the series may have further members that aren't given here. A pair of members is compared in the methods that have both. The methods disagree on it if two put it in opposite orders, each by more than any stated margin, and it's otherwise too close to tell if one is within that margin. Signs are counted likewise. A percentage is null where the mean size is within the margin. Agreement between methods doesn't show that they're right.", "quantities": [{"quantity": "the specific resistance at 300 K, in fΩ m²", "methods_and_checks": [{"for": ["Cu (fcc)", "Ag (fcc)", "Al (fcc)", "Mo (bcc)", "Rh (fcc)"], "about": "Landauer transmission from plane-wave DFT, in r²SCAN, PBEsol and LAK (the meta-GGA of Lebeda, Aschebrock and Kümmel), across one flat, ordered boundary that r²SCAN relaxed from potentials' proposals. The resistance leaves out the perfect crystals' ballistic one. This method missed its lab check. As a share of what measured polycrystals show for each boundary crossed, which is itself uncertain by up to twofold, the median resistance of clean coincidence boundaries was about 90% in Al, 20% in Cu and 20% in Ni. Against less certain measurements it was about 50% in Au and 80% in Mo. Aluminium's coherent twin resisted 9 times as much as in its one measurement, in each of two programs. Earlier studies by this method missed too, as real boundaries in bulk metals resisted more than the calculated ones."}, {"for": ["Au (fcc)", "Ir (fcc)", "W (bcc)"], "about": "Landauer transmission from plane-wave DFT, in r²SCAN, PBEsol, LAK (the meta-GGA of Lebeda, Aschebrock and Kümmel) and PBEsol+SOC (with spin–orbit coupling), across one flat, ordered boundary that r²SCAN relaxed from potentials' proposals. The resistance leaves out the perfect crystals' ballistic one. This method missed its lab check. As a share of what measured polycrystals show for each boundary crossed, which is itself uncertain by up to twofold, the median resistance of clean coincidence boundaries was about 90% in Al, 20% in Cu and 20% in Ni. Against less certain measurements it was about 50% in Au and 80% in Mo. Aluminium's coherent twin resisted 9 times as much as in its one measurement, in each of two programs. Earlier studies by this method missed too, as real boundaries in bulk metals resisted more than the calculated ones."}, {"for": ["Co (fcc)", "Ni (fcc)"], "about": "The resistance leaves out the perfect crystals' ballistic one. In a magnet each spin's resistance is found alone, and the two are combined in parallel. This method missed its lab check. As a share of what measured polycrystals show for each boundary crossed, which is itself uncertain by up to twofold, the median resistance of clean coincidence boundaries was about 90% in Al, 20% in Cu and 20% in Ni. Against less certain measurements it was about 50% in Au and 80% in Mo. Aluminium's coherent twin resisted 9 times as much as in its one measurement, in each of two programs. Earlier studies by this method missed too, as real boundaries in bulk metals resisted more than the calculated ones."}, {"for": ["CoAl (CsCl type)"], "about": "The resistance leaves out the perfect crystals' ballistic one. We found no usable measurement of the resistance of a boundary or fault in such a compound. On elemental metals' clean boundaries this method missed its lab check, as in earlier studies, since real polycrystals resisted up to several times as much."}, {"for": ["CoSi2 (fluorite)", "NiAl (CsCl type)", "NiSi2 (fluorite)", "RhAl (CsCl type)", "RuAl (CsCl type)", "TiC (rock salt)", "TiN (rock salt)", "ZrN (rock salt)"], "about": "Landauer transmission from plane-wave DFT, in r²SCAN, PBEsol and LAK (the meta-GGA of Lebeda, Aschebrock and Kümmel), across one flat, ordered boundary that r²SCAN relaxed from potentials' proposals. The resistance leaves out the perfect crystals' ballistic one. We found no usable measurement of the resistance of a boundary or fault in such a compound. On elemental metals' clean boundaries this method missed its lab check, as in earlier studies, since real polycrystals resisted up to several times as much."}, {"for": ["HfN (rock salt)", "IrAl (CsCl type)", "TaC (rock salt)"], "about": "Landauer transmission from plane-wave DFT, in r²SCAN, PBEsol, LAK (the meta-GGA of Lebeda, Aschebrock and Kümmel) and PBEsol+SOC (with spin–orbit coupling), across one flat, ordered boundary that r²SCAN relaxed from potentials' proposals. The resistance leaves out the perfect crystals' ballistic one. We found no usable measurement of the resistance of a boundary or fault in such a compound. On elemental metals' clean boundaries this method missed its lab check, as in earlier studies, since real polycrystals resisted up to several times as much."}, {"for": ["Pd (fcc)"], "about": "The resistance leaves out the perfect crystals' ballistic one. This method missed its lab check. As a share of what measured polycrystals show for each boundary crossed, which is itself uncertain by up to twofold, the median resistance of clean coincidence boundaries was about 90% in Al, 20% in Cu and 20% in Ni. Against less certain measurements it was about 50% in Au and 80% in Mo. Aluminium's coherent twin resisted 9 times as much as in its one measurement, in each of two programs. Earlier studies by this method missed too, as real boundaries in bulk metals resisted more than the calculated ones."}, {"for": ["Pt (fcc)"], "about": "The resistance leaves out the perfect crystals' ballistic one. This method missed its lab check. As a share of what measured polycrystals show for each boundary crossed, which is itself uncertain by up to twofold, the median resistance of clean coincidence boundaries was about 90% in Al, 20% in Cu and 20% in Ni. Against less certain measurements it was about 50% in Au and 80% in Mo. Aluminium's coherent twin resisted 9 times as much as in its one measurement, in each of two programs. Earlier studies by this method missed too, as real boundaries in bulk metals resisted more than the calculated ones."}], "members": [{"member": "Cu (fcc)", "r²SCAN": 0.211, "PBEsol": 0.21, "LAK": 0.215}, {"member": "Ag (fcc)", "r²SCAN": 0.208, "PBEsol": 0.222, "LAK": 0.198}, {"member": "Al (fcc)", "r²SCAN": 0.37, "PBEsol": 0.322, "LAK": 0.382}, {"member": "Au (fcc)", "r²SCAN": 0.292, "PBEsol": 0.305, "LAK": 0.281, "PBEsol+SOC": 0.33}, {"member": "Co (fcc)"}, {"member": "CoAl (CsCl type)"}, {"member": "CoSi2 (fluorite)", "note": "Few or none of the search's random starts led straight to this form, so a lower one may well exist.", "r²SCAN": 3.51, "PBEsol": 3.28, "LAK": 3.68}, {"member": "HfN (rock salt)", "note": "Few or none of the search's random starts led straight to this form, so a lower one may well exist. The bicrystal in which it was searched was distorted even in its grains' middles, so thicker grains may have another form. In the transmission's longer slab r²SCAN leaves a force of 0.17 eV/Å on a relaxed atom.", "r²SCAN": 3.55, "PBEsol": 3.12, "LAK": 3.82, "PBEsol+SOC": 3.16}, {"member": "Ir (fcc)", "r²SCAN": 0.557, "PBEsol": 0.545, "LAK": 0.586, "PBEsol+SOC": 0.592}, {"member": "IrAl (CsCl type)", "note": "In r²SCAN, PBEsol, LAK and PBEsol+SOC: a crystal's potential in the slab strays from its bulk's by over 0.15 eV somewhere, so the slab may be too short. In the transmission's longer slab r²SCAN leaves a force of 0.19 eV/Å on a relaxed atom.", "r²SCAN": 9.06, "PBEsol": 7.99, "LAK": 11.3, "PBEsol+SOC": 10.3}, {"member": "Mo (bcc)", "note": "In the transmission's longer slab r²SCAN leaves a force of 0.12 eV/Å on a relaxed atom.", "r²SCAN": 0.95, "PBEsol": 0.902, "LAK": 1.01}, {"member": "Ni (fcc)"}, {"member": "NiAl (CsCl type)", "r²SCAN": 0.823, "PBEsol": 0.795, "LAK": 0.861}, {"member": "NiSi2 (fluorite)", "r²SCAN": 3.49, "PBEsol": 2.99, "LAK": 3.87}, {"member": "Pd (fcc)"}, {"member": "Pt (fcc)"}, {"member": "Rh (fcc)", "r²SCAN": 0.376, "PBEsol": 0.385, "LAK": 0.363}, {"member": "RhAl (CsCl type)", "r²SCAN": 3.91, "PBEsol": 3.76, "LAK": 4.21}, {"member": "RuAl (CsCl type)", "r²SCAN": 1.08, "PBEsol": 1.03, "LAK": 1.15}, {"member": "TaC (rock salt)", "note": "In the transmission's longer slab r²SCAN leaves a force of 0.27 eV/Å on a relaxed atom.", "r²SCAN": 1.25, "PBEsol": 1.22, "LAK": 1.26, "PBEsol+SOC": 1.23}, {"member": "TiC (rock salt)", "note": "In the transmission's longer slab r²SCAN leaves a force of 0.15 eV/Å on a relaxed atom.", "r²SCAN": 14.3, "PBEsol": 13.3, "LAK": 14.6}, {"member": "TiN (rock salt)", "note": "In the transmission's longer slab r²SCAN leaves a force of 0.23 eV/Å on a relaxed atom.", "r²SCAN": 1.15, "PBEsol": 1.14, "LAK": 1.14}, {"member": "W (bcc)", "note": "In the transmission's longer slab r²SCAN leaves a force of 0.14 eV/Å on a relaxed atom.", "r²SCAN": 1.65, "PBEsol": 1.5, "LAK": 1.97, "PBEsol+SOC": 1.72}, {"member": "ZrN (rock salt)", "note": "In the transmission's longer slab r²SCAN leaves a force of 0.19 eV/Å on a relaxed atom.", "r²SCAN": 1.87, "PBEsol": 1.72, "LAK": 1.94}]}]}